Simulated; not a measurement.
{"title": "HF turning OH into H₂O, on hydroxylated monoclinic HfO₂(-111), with 2.3 terminal OH and 2.3 bridging OH per nm²", "sort": "an anion's removal by an acid", "process": "chemical etching, by neutral molecules or atoms in a vacuum, with no ions, light or solvent", "equation": "*Hf + *OH + HF(g) → *Hf–F + H₂O(g)", "notation": "A star marks an atom that is bound to the rest of the solid, a dot a dangling bond, and (g) one molecule or atom in the gas.", "surface": "hydroxylated monoclinic HfO₂(-111), with 2.3 terminal OH and 2.3 bridging OH per nm².", "molecules": ["HF, hydrogen fluoride"], "series": [{"series": "A molecule parts over two of the surface's atoms (the proton's relay: none; the surface: hydroxylated monoclinic HfO₂(-111), with 2.3 terminal OH and 2.3 bridging OH per nm²; the atoms to which its halves are drawn: Hf and OH)", "what_changes": "the etchant", "here": "HF"}, {"series": "A molecule parts over two of the surface's atoms (the etchant: HF; the surface: hydroxylated monoclinic HfO₂(-111), with 2.3 terminal OH and 2.3 bridging OH per nm²; the atoms to which its halves are drawn: Hf and OH)", "what_changes": "the proton's relay", "here": "none"}, {"series": "A molecule parts over two of the surface's atoms (the etchant: HF; the proton's relay: none; the atoms to which its halves are drawn: a cation and OH)", "what_changes": "the surface and its site", "here": "hydroxylated monoclinic HfO₂(-111), with 2.3 terminal OH and 2.3 bridging OH per nm²; Hf and OH"}], "method": {"slab": "The slab was cut from the bulk crystal, with 3 trilayers, of which the lowest is held. Water was split on it, at places that were sought with the learned potential PET-MAD and ranked in r²SCAN+rVV10. Its back has the same ending, which is held too. For this record DFT relaxed all but the 45 held atoms of the slab's 126 (Hf₃₆H₁₂O₇₈), in a periodic cell of 11.87 by 12.09 Å at 114° (1.31 nm²) that is 25 Å high.", "dft": "Plane-wave PAW DFT, with a cutoff of 570 eV (around which the plane waves fade out), the Γ point alone, Gaussian smearing of 0.01 eV and a dipole correction. Each gas is one molecule in a box, at the same cutoff. Structures were converged on r²SCAN+rVV10's own forces, to 0.03 eV/Å unless a doubt says otherwise, by our optimiser, in which a learned potential only chooses the next point. Each energy is then a single point with a search for lower electronic states, magnetic ones included. The values in HSE06-D3(BJ), rev-vdW-DF2, RPBE and ωB97M-V are such single points on r²SCAN+rVV10's structures, and not those methods' own minima or saddles. RPBE has no dispersion term, so can put a state that dispersion binds, as it does a large adsorbed molecule, far too high.", "search": "Paths were searched with the potential PET-MAD (PET-MAD-S 1.6, learned from r²SCAN without spin), with D3(BJ) added. From 9 choices of reacting atoms it relaxed 162 poses with the bonds half made, tried to climb from 17 of them to saddles, and drove the bonds from 16 other starts, and found 18 paths, repeats included. The choices were of these sorts: over two bonded atoms; over two atoms that aren't bonded. 5 of the lowest paths were then tried in DFT. The record gives one that runs downhill from the gas if there is one, and otherwise the lowest, preferring those without side reactions. Each saddle has a negative curvature in DFT, and was followed down on both sides. A lower path, or another reaction altogether, may exist. Any barrier between the gas and the path's start wasn't searched for in DFT. Beside those counts, a second search from 35 new starts, with another learned potential, offered DFT two further paths. The path that is given came from it. The lowest product was also sought by a second search, from new starts. DFT also relaxed 2 adsorbed forms that an earlier search had met on this surface, for this step or another. That gave the adsorbed complex.", "zero_point_terms": "They are harmonic, from the vibrations of 5 atoms at and around the reacting bonds, with all the others held.", "warnings": "The optimiser's points go through the program's interface for dynamics, which can warn of a trajectory's energy whenever the search jumps to an unrelated structure. A real change of electronic state at a given structure shows against its single point, and is then listed as a doubt."}, "known_errors": ["This sort of step hasn't been checked against measurements. Where 17 saddles from the same search were set against experiments, mostly for small molecules on silicon and metals, r²SCAN+rVV10's energy from the gas was off by 0.38 eV on average (70% of their mean size), and too low in 16.", "In a random 44 steps with a whole barrier, a harder search from another seed moved that by a mean 0.04 eV (3%), and lowered no highest saddle by over 0.05 eV, but in two it found only a barrier 0.3 or 0.5 eV (5 or 48%) higher. Of eight with a partial or stray path, it lowered one by 1.05 eV (75% of those barriers' mean). Of 11 with no barrier, it gave a saddle in one. ", "Energies are electronic ones, extrapolated to no smearing, with no zero-point, thermal or entropy terms and no spin–orbit coupling. They hold for this slab and coverage, and the slab's size wasn't varied for this case."], "doubts": ["A terminal OH can lean over to bridge two Hf at almost no change of energy, so an adsorbate can move it. On the like face of ZrO₂ every OH is bridging.", "Some of these results are doubtful; see the notes after them."], "reacting_bonds": {"mechanism_searched": "The molecule's F goes to Hf. Its H goes to OH, which leaves as H₂O.", "site_and_mechanism": "over two bonded atoms", "bonds_to_form": ["Hf97–F127", "O121–H128"], "bonds_to_break": ["F127–H128"], "bonds_free_to_break_or_stay": ["O121–Hf97"]}, "outcome": "One saddle was found on the path. The step's largest rise is from the path's end to the products apart.", "values": [{"quantity": "barrier, for a later part of the step", "definition": "The energy of the saddle less that of the path's start.", "eV": {"r²SCAN+rVV10": 0.07, "HSE06-D3(BJ)": 0.11, "rev-vdW-DF2": 0.09, "RPBE": 0.19, "ωB97M-V": 0.05}, "agreement": "The slab's 4 methods with dispersion span 0.06 eV.", "zero_point_term_to_add_eV": {"r²SCAN+rVV10": -0.01}}, {"quantity": "saddle's energy from the gas, for a later part of the step", "definition": "The energy of the saddle less that of the reactants apart. It's negative where the saddle lies below the gas's level.", "eV": {"r²SCAN+rVV10": -1.54, "HSE06-D3(BJ)": -1.35, "rev-vdW-DF2": -1.32, "RPBE": -0.88, "ωB97M-V": -1.49}, "agreement": "The slab's 4 methods with dispersion agree on the sign, and span 0.22 eV, or 14% of r²SCAN+rVV10's value. RPBE, without dispersion, has the same sign as r²SCAN+rVV10.", "zero_point_term_to_add_eV": {"r²SCAN+rVV10": 0.12}}, {"quantity": "reverse barrier, for a part of the step", "definition": "The energy of the saddle less that of the path's end.", "eV": {"r²SCAN+rVV10": 0.08, "HSE06-D3(BJ)": 0.04, "rev-vdW-DF2": 0.06, "RPBE": -0.01, "ωB97M-V": 0.08}, "agreement": "The slab's 4 methods with dispersion span 0.04 eV.", "zero_point_term_to_add_eV": {"r²SCAN+rVV10": -0.01}}, {"quantity": "largest rise", "definition": "Each method's own largest rise from one state to a later one, between the reactants and the products, among the states that it calculated. In r²SCAN+rVV10 it's from the path's end to the products apart. In r²SCAN+rVV10 its surface after the step lies 0.15 eV above the lowest product found, so a better way to the gas may need up to that much less.", "eV": {"r²SCAN+rVV10": 1.21, "HSE06-D3(BJ)": 1.17, "rev-vdW-DF2": 1.07, "RPBE": 0.66, "ωB97M-V": 1.16}, "agreement": "The slab's 4 methods with dispersion span 0.14 eV, or 12% of r²SCAN+rVV10's value.", "zero_point_term_to_add_eV": {"r²SCAN+rVV10": -0.13}}, {"quantity": "adsorption energy", "definition": "The energy of the adsorbed complex less that of the reactants apart. It's negative where the gas binds, before it reacts. Only places near the reacting sites were searched.", "eV": {"r²SCAN+rVV10": -0.77, "HSE06-D3(BJ)": -0.64, "rev-vdW-DF2": -0.61, "RPBE": -0.17, "ωB97M-V": -0.69}, "agreement": "The slab's 4 methods with dispersion agree on the sign, and span 0.16 eV, or 21% of r²SCAN+rVV10's value. RPBE, without dispersion, has the same sign as r²SCAN+rVV10.", "zero_point_term_to_add_eV": {"r²SCAN+rVV10": 0.07}}, {"quantity": "reaction energy", "definition": "The energy of the products apart less that of the reactants apart. It's negative where the step releases energy. The surface after was relaxed from this path's end, and may not be in its lowest form.", "eV": {"r²SCAN+rVV10": -0.41, "HSE06-D3(BJ)": -0.29, "rev-vdW-DF2": -0.35, "RPBE": -0.41, "ωB97M-V": -0.41}, "agreement": "The slab's 4 methods with dispersion agree on the sign, and span 0.12 eV, or 29% of r²SCAN+rVV10's value. RPBE, without dispersion, has the same sign as r²SCAN+rVV10.", "zero_point_term_to_add_eV": {"r²SCAN+rVV10": 0.01}}, {"quantity": "reaction energy to the lowest product found", "definition": "The same equation's energy, to the lowest product of a separate search over sites and conformers, which a learned potential proposed and DFT relaxed. No path to that product was calculated. This case's series take this value. Its route or site: over two atoms that aren't bonded. In it Hf99 is bonded to O94, O76, O110, O90, O103 and O87; Hf106 is bonded to F127, O94, O84, O117, O86, O111 and O112; F127 is bonded to Hf106.", "eV": {"r²SCAN+rVV10": -0.56, "HSE06-D3(BJ)": -0.52, "rev-vdW-DF2": -0.52, "RPBE": -0.71, "ωB97M-V": -0.53}, "agreement": "The slab's 4 methods with dispersion agree on the sign, and span 0.04 eV, or 7% of r²SCAN+rVV10's value. RPBE, without dispersion, has the same sign as r²SCAN+rVV10."}, {"quantity": "reaction energy before anything leaves", "definition": "The energy of the path's end less that of the reactants apart.", "eV": {"r²SCAN+rVV10": -1.62, "HSE06-D3(BJ)": -1.39, "rev-vdW-DF2": -1.38, "RPBE": -0.87, "ωB97M-V": -1.57}, "agreement": "The slab's 4 methods with dispersion agree on the sign, and span 0.24 eV, or 15% of r²SCAN+rVV10's value. RPBE, without dispersion, has the same sign as r²SCAN+rVV10.", "zero_point_term_to_add_eV": {"r²SCAN+rVV10": 0.13}}, {"quantity": "desorption energy of what leaves", "definition": "The energy of the products apart less that of the path's end. It includes the surface's relaxation afterwards, and no barrier to it was searched for. In r²SCAN+rVV10 its surface after the step lies 0.15 eV above the lowest product found, so a better way to the gas may need up to that much less.", "eV": {"r²SCAN+rVV10": 1.21, "HSE06-D3(BJ)": 1.1, "rev-vdW-DF2": 1.04, "RPBE": 0.47, "ωB97M-V": 1.16}, "agreement": "The slab's 4 methods with dispersion agree on the sign, and span 0.17 eV, or 14% of r²SCAN+rVV10's value. RPBE, without dispersion, has the same sign as r²SCAN+rVV10.", "zero_point_term_to_add_eV": {"r²SCAN+rVV10": -0.13}}], "notes": ["In the potential, 8 of the 18 paths that were found reached the product with no saddle.", "No rate is given, since the barrier or the vibrations that were calculated don't support one."], "states": {"about": "All of these are r²SCAN+rVV10's, unless a key names another method. An atom's number is its place in the cell, and a bonded neighbour is any atom within about 1.3 times the sum of the covalent radii, which at a saddle can be a mere contact. Energies count from the surface before the step, with any arriving gas far away. An imaginary wavenumber is from DFT's curvature along a direction that the optimiser's model gave, so its size is a lower limit. Stiff vibrations are the harmonic ones above 1300 cm⁻¹, of the atoms around the reacting bonds alone. A slab's gap and edges are those of the whole thin slab at its k-points, surface states and underside included, so they aren't the material's own. Where a molecule has no bound empty level, its LUMO is a state of its box. The dipole is the whole cell's, and is positive where its positive end is on top.", "in_order": [{"state": "the surface before the step", "is": "a minimum", "lengths_Å": {"O121–Hf97": 2.03}, "stiff_vibrations_per_cm": [3844], "bonded_neighbours_Å": {"Hf97": "O121 2.03, O95 2.07, O88 2.12, O105 2.15, O109 2.19, O85 2.19, O78 2.33", "O121": "H124 0.96, Hf97 2.03"}, "bader_charges_e": {"Hf97": 2.72, "O121": -1.25}, "gap_eV": {"r²SCAN+rVV10": 4.86, "HSE06-D3(BJ)": 5.98}, "band_edges_from_the_vacuum_eV": {"r²SCAN+rVV10": {"highest_filled": -7.01, "lowest_empty": -2.15}, "HSE06-D3(BJ)": {"highest_filled": -7.74, "lowest_empty": -1.76}}, "dipole_e_Å": 0.01}, {"state": "the arriving gas", "is": "a molecule of HF", "lengths_Å": {"F127–H128": 0.92}, "stiff_vibrations_per_cm": [4095], "bonded_neighbours_Å": {"F127": "H128 0.92", "H128": "F127 0.92"}, "bader_charges_e": {"F127": -0.72, "H128": 0.72}, "homo_lumo_gap_eV": {"r²SCAN+rVV10": 9.73, "HSE06-D3(BJ)": 10.74}}, {"state": "the adsorbed complex", "is": "a minimum off the path, the lowest that was found with the gas whole, which may lie at another site", "energy_eV": -0.77, "lengths_Å": {"F127–H128": 0.99, "F127–Hf100": 2.3, "H128–Hf100": 2.35}, "stiff_vibrations_per_cm": [2816, 3835], "bonded_neighbours_Å": {"Hf100": "O79 2.02, O112 2.09, O94 2.14, O109 2.16, O88 2.21, O103 2.21, F127 2.30", "F127": "H128 0.99, Hf100 2.30", "H128": "F127 0.99"}, "bader_charges_e": {"Hf100": 2.72, "F127": -0.76, "H128": 0.73, "sum over the atoms from the gas": -0.04}, "gap_eV": {"r²SCAN+rVV10": 4.85, "HSE06-D3(BJ)": 5.99}, "dipole_e_Å": -0.07, "other_bonds_since_the_reactants": "Hf100–F127 formed"}, {"state": "the path's start", "is": "a minimum", "energy_eV": -1.61, "lengths_Å": {"Hf97–F127": 3.49, "O121–H128": 0.97, "F127–H128": 2.44, "O121–Hf97": 2.26}, "stiff_vibrations_per_cm": [1578, 3452, 3739], "bonded_neighbours_Å": {"Hf97": "O95 2.07, O109 2.11, O88 2.13, O85 2.14, O105 2.14, O78 2.17, O121 2.26", "O121": "H128 0.97, H124 0.98, Hf97 2.26", "F127": "Hf107 1.96", "H128": "O121 0.97"}, "bader_charges_e": {"Hf97": 2.72, "O121": -1.24, "F127": -0.75, "H128": 0.63, "sum over the atoms from the gas": -0.11}, "gap_eV": {"r²SCAN+rVV10": 4.83, "HSE06-D3(BJ)": 5.92}, "dipole_e_Å": 0.04, "other_bonds_since_the_reactants": "Hf107–F127 formed"}, {"state": "the saddle", "is": "a saddle", "energy_eV": -1.54, "lengths_Å": {"Hf97–F127": 2.76, "O121–H128": 0.97, "F127–H128": 2.27, "O121–Hf97": 2.23}, "angles_deg": {"H128–F127–Hf97": 65, "O121–Hf97–F127": 64, "F127–H128–O121": 104, "Hf97–O121–H128": 111}, "imaginary_wavenumber_per_cm": 85, "stiff_vibrations_per_cm": [1546, 3322, 3783], "bonded_neighbours_Å": {"Hf97": "O95 2.09, O109 2.12, O105 2.13, O85 2.15, O88 2.16, O78 2.21, O121 2.23", "O121": "H128 0.97, H124 0.99, Hf97 2.23", "F127": "Hf107 2.03", "H128": "O121 0.97"}, "bader_charges_e": {"Hf97": 2.74, "O121": -1.24, "F127": -0.78, "H128": 0.63}, "gap_eV": {"r²SCAN+rVV10": 4.82, "HSE06-D3(BJ)": 5.9}, "dipole_e_Å": 0.16, "other_bonds_since_the_reactants": "Hf107–F127 formed"}, {"state": "the path's end", "is": "a minimum", "energy_eV": -1.62, "lengths_Å": {"Hf97–F127": 2.24, "O121–H128": 0.96, "F127–H128": 2.52, "O121–Hf97": 2.24}, "stiff_vibrations_per_cm": [1590, 3161, 3831], "bonded_neighbours_Å": {"Hf97": "O95 2.10, O105 2.14, O109 2.16, O85 2.19, O88 2.19, O121 2.24, O78 2.31, F127 2.24", "O121": "H128 0.96, H124 0.99, Hf97 2.24", "F127": "Hf107 2.19, Hf97 2.24", "H128": "O121 0.96"}, "bader_charges_e": {"Hf97": 2.76, "O121": -1.24, "F127": -0.78, "H128": 0.61}, "gap_eV": {"r²SCAN+rVV10": 4.79, "HSE06-D3(BJ)": 5.87}, "dipole_e_Å": 0.27, "other_bonds_since_the_reactants": "Hf107–F127 formed"}, {"state": "the surface after the step", "is": "a minimum", "lengths_Å": {"Hf97–F127": 2.13}, "bonded_neighbours_Å": {"Hf97": "O95 2.06, O105 2.16, O109 2.16, O85 2.17, O88 2.17, O78 2.20, F127 2.13", "F127": "Hf97 2.13, Hf107 2.36"}, "bader_charges_e": {"Hf97": 2.74, "F127": -0.79}, "gap_eV": {"r²SCAN+rVV10": 4.85, "HSE06-D3(BJ)": 5.95}, "band_edges_from_the_vacuum_eV": {"r²SCAN+rVV10": {"highest_filled": -6.95, "lowest_empty": -2.09}, "HSE06-D3(BJ)": {"highest_filled": -7.66, "lowest_empty": -1.71}}, "dipole_e_Å": 0.05, "other_bonds_since_the_reactants": "Hf107–F127 formed"}, {"state": "the leaving gas", "is": "a molecule of H₂O", "lengths_Å": {"O121–H128": 0.96}, "stiff_vibrations_per_cm": [1642, 3811, 3912], "bonded_neighbours_Å": {"O121": "H128 0.96, H124 0.96", "H128": "O121 0.96"}, "bader_charges_e": {"O121": -1.14, "H128": 0.57}, "homo_lumo_gap_eV": {"r²SCAN+rVV10": 7.22, "HSE06-D3(BJ)": 7.97}}]}, "structures": {"about": "Positions in Å of the reacting groups and the atoms that hold them, with the vacuum along +z. The minima and saddles are r²SCAN+rVV10's. The slab is periodic in its plane, so two bonded atoms may be printed a cell apart.", "the path's start": "O78 -3.97 9.32 12.54; O85 -2.38 10.91 13.94; O88 -3.24 7.29 14.06; O95 -5.56 8.72 14.84; Hf97 -3.59 9.30 14.67; O105 -4.68 11.11 15.00; Hf107 -0.66 10.86 15.26; O109 -1.61 8.81 15.25; O121 -3.82 8.76 16.85; H124 -4.21 7.87 16.90; F127 -1.43 10.68 17.05; H128 -2.96 8.79 17.29", "the saddle": "O78 -3.97 9.32 12.56; O85 -2.38 10.92 13.91; O88 -3.25 7.28 14.08; O95 -5.56 8.73 14.86; Hf97 -3.55 9.32 14.74; O105 -4.68 11.11 14.99; Hf107 -0.68 10.86 15.21; O109 -1.54 8.78 15.17; O121 -3.83 8.60 16.83; H124 -4.23 7.70 16.85; F127 -2.07 10.62 16.68; H128 -3.01 8.65 17.34", "the path's end": "O78 -3.97 9.31 12.57; O85 -2.36 10.92 13.87; O88 -3.22 7.31 14.11; O95 -5.54 8.75 14.94; Hf97 -3.53 9.35 14.84; O105 -4.71 11.13 14.92; Hf107 -0.69 10.85 15.16; O109 -1.48 8.78 15.22; O121 -3.81 8.41 16.85; H124 -4.28 7.54 16.80; F127 -2.49 10.60 16.38; H128 -3.00 8.35 17.37"}, "notes_on_the_results": {"doubts": ["At the path's start F127–H128 parted already. No saddle was located for that, and one may lie higher.", "Another proposed path, which might be lower, came to nothing in DFT. A fragment took another site first.", "One of the adsorbed forms that were tried reacted as DFT relaxed it, by this step or another, so there may be a way with no barrier."]}, "run_times": ["search for the step's paths with the learned potential PET-MAD and D3(BJ) (128 atoms): 1,829 s on 16 vCPUs (Intel Xeon).", "starts for a second search with the learned potential PET-MAD and D3(BJ) (128 atoms): 446 s on 8 vCPUs (AMD EPYC).", "searches for saddles and their ends with a learned potential, and not DFT (128 atoms): 99 s on one shared H100.", "single points on a second search's paths with the learned potential PET-MAD and D3(BJ) (128 atoms): 243 s on 4 vCPUs (AMD EPYC).", "r²SCAN+rVV10 relaxation, with the learned potential PET-MAD choosing the steps, 12 runs (125 to 128 atoms): 45 to 334 s each on 16 vCPUs (AMD EPYC, AMD EPYC 9755, Intel Xeon 6975P-C).", "r²SCAN+rVV10 single point, with a search for lower electronic states, 15 runs (125 to 128 atoms): 97 to 248 s each on 16 vCPUs (AMD EPYC, AMD EPYC 9755).", "r²SCAN+rVV10 relaxation of a molecule in the DFT code, with the learned potential PET-MAD choosing the steps, 2 runs (2 to 3 atoms): 11 to 14 s each on 8 vCPUs (AMD EPYC).", "r²SCAN+rVV10 single point of a molecule in the DFT code, with a search for lower electronic states, 2 runs (2 to 3 atoms): 16 to 17 s each on 8 vCPUs (AMD EPYC).", "r²SCAN+rVV10 search for saddles and their ends in the DFT code, with the learned potential PET-MAD choosing the steps (128 atoms): 1,782 s on 16 vCPUs (AMD EPYC).", "search for the lowest product with the learned potential PET-MAD and D3(BJ) (128 atoms): 263 s on 16 vCPUs (Intel Xeon).", "first guesses at the step's saddles with the learned potential PET-MAD and D3(BJ) (128 atoms): 283 s on 16 vCPUs (Intel Xeon).", "relaxations with a learned potential, and not DFT (125 atoms): 23 s on one shared H100.", "checks of the proposed structures with the learned potential PET-MAD and D3(BJ) (128 atoms): 33 s on 8 vCPUs (Intel Xeon).", "relaxations with the learned potential PET-MAD and D3(BJ) (125 atoms): 54 s on 8 vCPUs (AMD EPYC).", "rev-vdW-DF2 single point, with a search for lower electronic states, 3 runs (125 to 128 atoms): 61 to 117 s each on 16 vCPUs (AMD EPYC, AMD EPYC 9755).", "RPBE single point, with a search for lower electronic states, 3 runs (125 to 128 atoms): 50 to 98 s each on 16 vCPUs (AMD EPYC, AMD EPYC 9755).", "HSE06-D3(BJ) single point, with a search for lower electronic states, 3 runs (125 to 128 atoms): 21 to 26 s each on one H100.", "ωB97M-V single point, with a search for lower electronic states, 2 runs (125 to 126 atoms): 49 to 57 s each on one H200.", "rev-vdW-DF2 single point of a molecule in the DFT code, with a search for lower electronic states, 2 runs (2 to 3 atoms): 9 to 14 s each on 8 vCPUs (AMD EPYC).", "RPBE single point of a molecule in the DFT code, with a search for lower electronic states, 2 runs (2 to 3 atoms): 6 to 9 s each on 8 vCPUs (AMD EPYC).", "HSE06-D3(BJ) single point of a molecule in the DFT code, with a search for lower electronic states, 2 runs (2 to 3 atoms): 12 to 13 s each on 8 vCPUs (AMD EPYC, Intel Xeon).", "ωB97M-V single point of a molecule in the DFT code, with a search for lower electronic states, 2 runs (2 to 3 atoms): 30 to 47 s each on 8 vCPUs (AMD EPYC).", "rev-vdW-DF2 single points on 4 structures in the DFT code, with a search for lower electronic states (128 atoms): 289 s on 16 vCPUs (AMD EPYC).", "RPBE single points on 4 structures in the DFT code, with a search for lower electronic states (128 atoms): 233 s on 16 vCPUs (AMD EPYC).", "HSE06-D3(BJ) single points on 4 structures in the DFT code, with a search for lower electronic states (128 atoms): 89 s on one H100.", "ωB97M-V single points on 4 structures in the DFT code, with a search for lower electronic states (128 atoms): 204 s on one H200.", "r²SCAN+rVV10 force constants by finite differences in the DFT code, 6 runs (125 to 128 atoms): 151 to 940 s each on 16 vCPUs (AMD EPYC, AMD EPYC 9755).", "r²SCAN+rVV10 force constants by finite differences in the DFT code, 2 runs (2 to 3 atoms): 25 to 52 s each on 8 vCPUs (AMD EPYC).", "ωB97M-V single point, with a search for lower electronic states (128 atoms): 51 s on one H100."]}